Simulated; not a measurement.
{"formula": "AgGaS2", "space_group": "I-42d", "property": "the elastic constants, and the bulk, shear and Young's moduli", "method": {"name": "small strains, starting from the crystal as relaxed in r²SCAN", "program": "VASP 6.6.1", "run_in": "r²SCAN", "as_run": ["VASP strained the relaxed crystal, in r²SCAN."], "in_general": "The cell is strained slightly along each independent direction, its atoms are relaxed, and the elastic constants are read from the stresses, in the ground state's own method and magnetic order. The moduli are Hill's means for a dense polycrystal at 0 K. They say how a perfect crystal gives at first, and nothing of when it yields or breaks. Our DFT code, VASP or ABINIT gives the forces and stresses, and our own scripts fit the constants to them. Outside our DFT code they also relax the atoms, and they correct VASP's stress for its cutoff."}, "notes": ["VASP strained the relaxed crystal, in r²SCAN."], "structure": {"cell": {"a": 5.758, "c": 10.392}, "sites": [["Ag", "4a", 0, 0, 0], ["Ga", "4b", 0, 0, 0.5], ["S", "8d", 0.2893, 0.25, 0.125]], "relaxed_in": "r²SCAN", "starting_structure": "a measured one from the Crystallography Open Database"}, "values": {"bulk_modulus_in_GPa": 68, "shear_modulus_in_GPa": 20, "Young's_modulus_in_GPa": 54}, "notes_on_the_results": {"notes": ["Elastic constants in GPa (atoms relaxed under strains of about 1%, x along a and y in the plane of a and b): C₁₁ = 88.9, C₁₂ = 60.3, C₁₃ = 59.1, C₃₃ = 78.6, C₄₄ = 23.7, C₆₆ = 33.0.", "A polycrystal, by Hill's mean: bulk modulus 67.9 GPa, shear modulus 19.9 GPa, Young's modulus 54.3 GPa, Poisson's ratio 0.37."]}, "run_times": {"this_calculation": ["The learned potential PET-OMat, finite-difference Hessian to precondition DFT's relaxation, 5 runs (8 atoms): 8 s each on 4 vCPUs (AMD EPYC), summing to 40 s.", "VASP, r²SCAN relaxation in a fixed cell for the elastic constants, 5 runs (8 atoms, 5×5×5 k-mesh): from 2.7 min (2 steps) to 9.1 min (4 steps) on 16 vCPUs, summing to 29 min.", "Together these used 7.8 vCPU-hours."]}}